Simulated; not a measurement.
{"formula": "LiInP2O7", "space_group": "P2_1", "property": "band gap", "method": {"name": "HSE06, without phonons or spin–orbit coupling, but for the values that name the coupling", "program": "dft"}, "notes": ["Coordinates of k are in the reciprocal axes of the conventional cell."], "structure": {"cell": {"a": 4.915, "b": 8.461, "c": 7.098, "beta": 109.65}, "sites": [["Li", "2a", 0.1883, 0, 0.1676], ["In", "2a", 0.2165, 0.3579, 0.2326], ["P", "2a", 0.2012, 0.0706, 0.5776], ["P", "2a", 0.4039, 0.6771, 0.0314], ["O", "2a", 0.0682, 0.5444, 0.3697], ["O", "2a", 0.1377, 0.1524, 0.3766], ["O", "2a", 0.2101, 0.8226, 0.9934], ["O", "2a", 0.2336, 0.5234, 0.0047], ["O", "2a", 0.3658, 0.9183, 0.5802], ["O", "2a", 0.3915, 0.1751, 0.0885], ["O", "2a", 0.4051, 0.1939, 0.7365]], "relaxed_in": "r²SCAN", "starting_structure": "a calculated one from the Materials Project"}, "values": {"band_gap_eV": 6.21, "gap_type": "indirect", "valence_top_at": "zone-boundary point k = (0.5, 0, 0)", "conduction_bottom_at": "Γ", "least_direct_gap_eV": 6.29, "least_direct_gap_at": "Γ", "band_gap_with_spin_orbit_eV": 6.21}, "ground_state": {"method": "r²SCAN", "program": "dft", "energy_above_hull_meV_per_atom": 0, "band_gap_eV": 5.02, "magnetic_order": "none"}, "notes_on_the_results": {"notes": ["Spin–orbit coupling doesn't change the gap in r²SCAN on this structure, and so is taken not to change HSE06's."], "on_the_method": {"known_error": "In our tests on 19 crystals other than halides to which it gave over 6 eV, HSE06 missed the measured gap, mostly an edge of absorption, by 0.65 eV on average, and was usually too narrow."}}, "run_times": {"this_property": ["HSE06 single point with band energies (22 atoms, 24 k-points, bands at 5 k-points): 41 s on 16 vCPUs (AMD EPYC).", "r²SCAN+SOC single point with band energies (22 atoms, 40 k-points, with a search for the band edges over many further k-points): 71 s on 16 vCPUs (AMD EPYC).", "Together these used 30 vCPU-minutes.", "Of these, the runs added for a study of the band edges with spin–orbit coupling (methods run: r²SCAN+SOC) used 19 vCPU-minutes.", "A calculation may also rest on runs that weren't added for it."]}}